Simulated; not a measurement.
{"formula": "Zr5C3As2", "space_group": "R-3m", "property": "Bader charges", "method": {"name": "r²SCAN, with Bader's analysis of the density", "program": "our DFT code", "known_error": "In our tests on over 100 crystals, our DFT code's and VASP's mean charges of an element differed by 0.01 e in the median, and by about 0.3 e at most, in perchlorates, where our DFT code's match a calculation with all the electrons."}, "notes": ["Sites are numbered by element in the order of the structure's list, and are given only where an element's atoms differ by 0.05 e or more.", "A Bader charge is not an oxidation state: in a salt it's usually smaller, and in an alloy it also counts how the atoms share the space.", "Our own script averages the atoms' charges, and gives any maximum of the density on a bond between two like atoms of a non-metal or metalloid to those atoms.", "Electrons between the atoms, as in an electride, count as an atom's unless the density has a maximum there."], "structure": {"cell": {"a": 3.46, "c": 45.658}, "sites": [["Zr", "3a", 0, 0, 0], ["Zr", "6c", 0, 0, 0.1944], ["Zr", "6c", 0, 0, 0.277], ["C", "3b", 0, 0, 0.5], ["C", "6c", 0, 0, 0.3636], ["As", "6c", 0, 0, 0.0979]], "relaxed_in": "r²SCAN", "starting_structure": "a calculated one, made by putting other elements into a structure from the Materials Project or the Crystallography Open Database and relaxing it with the learned potential PET-OMat"}, "values": {"mean_charges_e": {"Zr": 1.85, "C": -2.12, "As": -1.43}, "charges_of_unlike_sites_e": {"Zr1": 1.94, "Zr2": 1.8, "Zr3": 1.85}, "mean_basin_volumes_Å3": {"Zr": 12.7, "C": 15.6, "As": 23.8}}, "ground_state": {"method": "r²SCAN", "program": "our DFT code", "energy_above_hull_meV_per_atom": 16, "magnetic_order": "none"}, "run_times": {"this_property": ["Our DFT code, r²SCAN single point with Bader charges (10 atoms, 675 k-points): 21 s on 4 vCPUs (AMD EPYC)."]}}